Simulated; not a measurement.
{"material": "amorphous Zr₀.₈Y₀.₂O₁.₉ on 4H-SiC", "family": "amorphous insulators on GaN and silicon carbide", "design": {"channel": "4H-SiC", "host": "Zr", "guest": "Y", "share": 0.2, "nitrogen": 0}, "what": "one cell of amorphous Zr₀.₈Y₀.₂O₁.₉", "formula": "Y6Zr24O57", "method": "Quenched from the melt with the learned potential PET-MAD, which also gave the vibrations, and relaxed with its cell in r²SCAN (our DFT code). The gap with vibrations is from one snapshot, so its difference from the gap at rest is noisy. A gap is at Γ. It passes over one filled level for every 20 anions, and up to as many empty ones that are spread over fewer than ten atoms. The optical permittivity is from r²SCAN in VASP.", "check_against_measurements": {"summary": "Barriers for holes were compared with 18 photoemission values from three groups, mostly of simple oxides on GaN. A change of insulator within one group's values was 0.63 eV off, against 1.03 eV for predicting no change, but among the metal oxides alone it was hardly better than predicting no change. Barriers for electrons failed the same check (1.6 eV off, no better than no change), and oxynitrides, the interface's own dipole and the other properties are unchecked.", "properties": {"barrier for holes": {"bar": "missed, with an error in a change of 0.63 eV, where 0.5 was allowed and predicting no change gives 1.03", "least_change_taken_as_resolved": "0.65 eV"}}, "failed": {"barrier for electrons": "an error in a change of 1.63 eV, against a bar of 0.50 and 1.60 for predicting no change"}}, "known_limit": "Against 12 measured cases on GaN and SiC, ten of this method's conduction edges were within about 0.8 eV, as often high as low. MgO's was about 3 eV too low, and that of an oxide of Al and Ti 1.5 eV too high. So a change in the barrier for electrons between insulators was no better than predicting none.", "caveats": ["By our own rule, a cell is partly crystallised if its cations' strongest Bragg peak is over half a perfect crystal's. Glassy ones have 0.15 to 0.4 of it, and some lie between.", "The hybrid's gaps of these glasses can miss those of real films by about 2 eV either way. Silica's is 9.9 eV against a measured 8.9 (Afanas'ev and Stesmans, 2000), and MgO's barriers on GaN are 2.3 eV for holes and 0.1 for electrons, against a measured 1.2 and 2.8 (Supardan and colleagues, 2019)."], "quench_ps": 13.8, "partly_crystallised": false, "density_g_cm3": 5.529, "optical_permittivity_zz": 4.66, "gap_ev": {"r2scan": 4.05, "hse06": 5.121, "dielectric_dependent_pbe0": 5.554, "dielectric_dependent_pbe0_with_vibrations": 5.161}, "cations": {"Y": {"anions_around": 7.667, "median_bond_angstrom": 2.337}, "Zr": {"anions_around": 6.833, "median_bond_angstrom": 2.15}}, "largest_force_left_ev_angstrom": 0.05, "structure_from_learned_potential": {"lattice_angstrom": [[10.3, 0.0, 0.0], [0.0, 10.3, 0.0], [0.0, 0.0, 10.3]], "sites_fractional": [["O", 0.2699, 0.7419, 0.679], ["O", 0.3618, 0.9902, 0.6543], ["Zr", 0.6859, 0.6014, 0.8603], ["O", 0.6183, 0.3043, 0.1288], ["Zr", 0.2945, 0.2017, 0.8681], ["O", 0.8827, 0.8685, 0.0126], ["Zr", 0.713, 0.8167, 0.138], ["O", 0.155, 0.7429, 0.9218], ["O", 0.3416, 0.5007, 0.555], ["Zr", 0.7813, 0.9612, 0.4328], ["O", 0.9191, 0.1064, 0.1885], ["O", 0.6471, 0.9693, 0.2591], ["Zr", 0.139, 0.3815, 0.5867], ["O", 0.8508, 0.3315, 0.2791], ["Y", 0.504, 0.8185, 0.6937], ["O", 0.4839, 0.6077, 0.7702], ["O", 0.8257, 0.6422, 0.1326], ["O", 0.6659, 0.49, 0.335], ["O", 0.6533, 0.7848, 0.9532], ["O", 0.389, 0.4129, 0.2471], ["O", 0.8253, 0.9655, 0.623], ["O", 0.3344, 0.6124, 0.0557], ["O", 0.5707, 0.7306, 0.2517], ["O", 0.9829, 0.0361, 0.4459], ["O", 0.1464, 0.318, 0.2143], ["Y", 0.5606, 0.1202, 0.5899], ["Zr", 0.2885, 0.6145, 0.8454], ["Zr", 0.766, 0.3673, 0.4824], ["Zr", 0.4657, 0.408, 0.6993], ["O", 0.1247, 0.5349, 0.7361], ["O", 0.7256, 0.1484, 0.4077], ["O", 0.2828, 0.2905, 0.687], ["Y", 0.3277, 0.1832, 0.2379], ["O", 0.1626, 0.0604, 0.2897], ["O", 0.8848, 0.0948, 0.8387], ["O", 0.4645, 0.7122, 0.4949], ["Zr", 0.9326, 0.1341, 0.6434], ["Zr", 0.2368, 0.6747, 0.4936], ["Zr", 0.1859, 0.8975, 0.7711], ["O", 0.3774, 0.817, 0.8812], ["Zr", 0.7834, 0.9106, 0.8293], ["Y", 0.0168, 0.0572, 0.0087], ["O", 0.2635, 0.87, 0.4173], ["O", 0.8671, 0.8474, 0.2948], ["O", 0.2263, 0.0155, 0.9274], ["O", 0.3233, 0.6384, 0.315], ["O", 0.8318, 0.5164, 0.5693], ["O", 0.3881, 0.2327, 0.0389], ["Y", 0.9394, 0.6722, 0.6621], ["O", 0.6407, 0.4202, 0.8034], ["O", 0.5983, 0.9193, 0.5059], ["Zr", 0.023, 0.2139, 0.3251], ["O", 0.0789, 0.6817, 0.2328], ["O", 0.0847, 0.5175, 0.0425], ["Zr", 0.4517, 0.4264, 0.0594], ["O", 0.3486, 0.4233, 0.884], ["O", 0.5573, 0.3691, 0.5257], ["O", 0.1123, 0.8824, 0.1186], ["O", 0.124, 0.063, 0.6711], ["O", 0.7496, 0.2294, 0.6483], ["O", 0.3904, 0.9448, 0.1793], ["O", 0.8892, 0.5903, 0.8719], ["O", 0.1277, 0.5077, 0.4256], ["Zr", 0.3029, 0.8274, 0.0574], ["O", 0.8419, 0.3486, 0.996], ["Zr", 0.245, 0.0561, 0.5059], ["O", 0.6104, 0.5364, 0.0388], ["Zr", 0.4737, 0.871, 0.352], ["O", 0.199, 0.2399, 0.4514], ["Zr", 0.0013, 0.4067, 0.8981], ["O", 0.0549, 0.7606, 0.4971], ["O", 0.9939, 0.8538, 0.7758], ["O", 0.4213, 0.0913, 0.4128], ["O", 0.12, 0.2494, 0.9468], ["Zr", 0.1867, 0.5136, 0.2275], ["Zr", 0.0011, 0.7086, 0.0491], ["Zr", 0.7242, 0.1481, 0.1915], ["Zr", 0.0638, 0.876, 0.321], ["O", 0.0067, 0.3123, 0.7271], ["Y", 0.6935, 0.2156, 0.8683], ["O", 0.6208, 0.9987, 0.7693], ["O", 0.4915, 0.2218, 0.7783], ["O", 0.9609, 0.2864, 0.4998], ["O", 0.7088, 0.0583, 0.0244], ["Zr", 0.4851, 0.5391, 0.3945], ["O", 0.73, 0.7408, 0.72], ["Zr", 0.7588, 0.4588, 0.158]]}, "structure_after_r2scan": {"lattice_angstrom": [[10.234, -0.097, 0.163], [-0.097, 10.36, 0.127], [0.163, 0.127, 10.3]], "sites_fractional": [["O", 0.2639, 0.74, 0.6767], ["O", 0.3585, 0.9853, 0.6471], ["Zr", 0.6743, 0.6025, 0.8644], ["O", 0.6159, 0.3029, 0.1384], ["Zr", 0.2915, 0.2019, 0.8724], ["O", 0.8823, 0.867, 0.0125], ["Zr", 0.7152, 0.8146, 0.1417], ["O", 0.1491, 0.7439, 0.9204], ["O", 0.335, 0.5012, 0.5585], ["Zr", 0.7845, 0.962, 0.4311], ["O", 0.9222, 0.107, 0.1931], ["O", 0.6537, 0.9662, 0.2622], ["Zr", 0.1416, 0.3826, 0.5836], ["O", 0.8596, 0.3337, 0.2774], ["Y", 0.5028, 0.8165, 0.6889], ["O", 0.482, 0.6053, 0.767], ["O", 0.8288, 0.6445, 0.1439], ["O", 0.6745, 0.4864, 0.333], ["O", 0.6559, 0.781, 0.9567], ["O", 0.3981, 0.4263, 0.2389], ["O", 0.822, 0.9696, 0.6211], ["O", 0.3298, 0.6108, 0.0494], ["O", 0.5817, 0.7227, 0.2706], ["O", 0.9903, 0.0371, 0.4441], ["O", 0.1563, 0.3262, 0.213], ["Y", 0.5627, 0.1179, 0.5896], ["Zr", 0.2806, 0.614, 0.8427], ["Zr", 0.7686, 0.3685, 0.4805], ["Zr", 0.4563, 0.4047, 0.6977], ["O", 0.1166, 0.5333, 0.7405], ["O", 0.7273, 0.1487, 0.4093], ["O", 0.2788, 0.2907, 0.6895], ["Y", 0.3401, 0.2061, 0.2447], ["O", 0.1754, 0.0681, 0.2854], ["O", 0.8817, 0.0901, 0.8365], ["O", 0.459, 0.7146, 0.4954], ["Zr", 0.9318, 0.1355, 0.6429], ["Zr", 0.2374, 0.674, 0.4899], ["Zr", 0.1845, 0.8967, 0.7666], ["O", 0.3761, 0.8149, 0.8746], ["Zr", 0.7829, 0.9067, 0.8266], ["Y", 0.0099, 0.0576, 0.0073], ["O", 0.2635, 0.873, 0.4145], ["O", 0.8734, 0.848, 0.2964], ["O", 0.2242, 0.0135, 0.9215], ["O", 0.3306, 0.6482, 0.3097], ["O", 0.8285, 0.5132, 0.5726], ["O", 0.3916, 0.233, 0.0366], ["Y", 0.9359, 0.6685, 0.6629], ["O", 0.5988, 0.4119, 0.857], ["O", 0.5991, 0.9189, 0.5071], ["Zr", 0.0288, 0.2167, 0.3214], ["O", 0.0956, 0.6892, 0.2309], ["O", 0.0715, 0.5196, 0.0464], ["Zr", 0.4627, 0.4269, 0.0396], ["O", 0.3339, 0.4226, 0.8829], ["O", 0.5599, 0.372, 0.5315], ["O", 0.1102, 0.8909, 0.1177], ["O", 0.1213, 0.062, 0.668], ["O", 0.7472, 0.2336, 0.6526], ["O", 0.4076, 0.9209, 0.1712], ["O", 0.87, 0.5722, 0.8679], ["O", 0.1324, 0.5087, 0.4212], ["Zr", 0.3011, 0.828, 0.0518], ["O", 0.8395, 0.3343, 0.9984], ["Zr", 0.2446, 0.0573, 0.5011], ["O", 0.6148, 0.5485, 0.0562], ["Zr", 0.4737, 0.8727, 0.3533], ["O", 0.2062, 0.2432, 0.4501], ["Zr", 0.9997, 0.4049, 0.8973], ["O", 0.0545, 0.7575, 0.4941], ["O", 0.9886, 0.8488, 0.7703], ["O", 0.427, 0.0899, 0.407], ["O", 0.1138, 0.2468, 0.9501], ["Zr", 0.198, 0.5205, 0.2194], ["Zr", 0.0022, 0.7126, 0.0601], ["Zr", 0.7268, 0.151, 0.1926], ["Zr", 0.0701, 0.882, 0.3201], ["O", 0.0062, 0.3099, 0.7273], ["Y", 0.6834, 0.206, 0.8703], ["O", 0.6186, 0.9961, 0.7727], ["O", 0.4848, 0.2156, 0.771], ["O", 0.9644, 0.2871, 0.4973], ["O", 0.709, 0.0588, 0.0304], ["Zr", 0.4948, 0.5527, 0.3811], ["O", 0.7269, 0.7401, 0.7195], ["Zr", 0.7657, 0.4564, 0.1549]]}, "run_times": ["r²SCAN and HSE06 on the channel's crystal in our DFT code (8 atoms): 8 s on 16 vCPUs (Intel Xeon).", "melt, quench and vibrations of the glass with PET-MAD, 6 runs (87 atoms): 726 to 2,023 s each on 4 vCPUs (AMD EPYC, Intel Xeon).", "r²SCAN relaxation of the glass in our DFT code, 6 runs (87 atoms): 100 to 357 s each on 16 vCPUs (AMD EPYC, Intel Xeon).", "levels of the glass in our DFT code, once with HSE06 and twice with dielectric-dependent PBE0, 6 runs (87 atoms): 132 to 382 s each on 16 vCPUs (AMD EPYC).", "melt and quench of the insulator on the channel with PET-MAD, 10 runs (267 atoms): 751 to 1,616 s each on 16 vCPUs (AMD EPYC, Intel Xeon).", "r²SCAN relaxation of the stack in our DFT code, 10 runs (363 atoms): 174 to 287 s each on 16 vCPUs (AMD EPYC, Intel Xeon)."]}